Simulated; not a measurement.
{"formula": "MgTiF5", "space_group": "C2/c", "property": "altermagnetism and spin splitting", "method": {"name": "r²SCAN+U (U = 1.4 eV on Ti)", "program": "dft", "known_error": "Its classing of a given order agreed with a second analysis for all 137 antiferromagnets in our tests, and r²SCAN overstated the largest splitting by 40% in the one metal that we set against photoemission (Yang et al., arXiv:2405.12575)."}, "notes": ["These values belong to the calculated collinear order, which may well not be the real one, and another order would have others.", "The remaining notes are on the crystal's structure and ground state.", "In our tests on five chlorides and bromides, the gap in r²SCAN with a U was up to 1.5 eV too narrow. We have tested no fluoride, whose gap may be several eV too narrow.", "r²SCAN+U can choose the wrong magnetic order, or give one to a crystal that really has none.", "A U can give moments to a compound with one d electron that really has none, as it does the metal SrVO₃, and VO₂, whose ions really pair."], "caution": "Some of these results are doubtful; see the notes after them.", "structure": {"cell": {"a": 8.509, "b": 6.25, "c": 7.399, "beta": 115.95}, "sites": [["Mg", "4e", 0, 0.4729, 0.25], ["Ti", "4a", 0, 0, 0], ["F", "4e", 0, 0.1369, 0.25], ["F", "8f", 0.0202, 0.3094, 0.9509], ["F", "8f", 0.2466, 0.0364, 0.6354]], "relaxed_in": "r²SCAN+U (U = 1.4 eV on Ti)", "starting_structure": "a calculated one from the Alexandria database"}, "values": {"is_altermagnet": true, "largest_spin_moment_within_a_sphere_μB": 0.69, "wave_type": "d", "mean_splitting_in_the_top_1_eV_of_filled_states_eV": 0.008, "mean_splitting_in_the_bottom_1_eV_of_empty_states_eV": 0.016, "largest_splitting_in_those_filled_states_eV": 0.022, "is_clearly_below_other_sorts_of_order": false, "best_other_order_less_best_altermagnet_meV_per_magnetic_atom": 0.0}, "ground_state": {"method": "r²SCAN+U", "program": "dft", "energy_above_hull_meV_per_atom": 41, "magnetic_order": "antiferromagnetic", "kind_of_order_is_decided_in_this_method": false}, "notes_on_the_results": {"notes": ["In the calculated order, spins are opposed in all of the Ti–Ti pairs at 3.70 Å and in half at 5.27 Å. The real crystal's pattern can be another.", "It is an altermagnet, of d-wave type. No translation or inversion takes one spin's atoms to the other's, but a twofold rotation does. So the two spins' bands are split, with a sign that changes across two surfaces through Γ. Of the orders that were searched, the best that isn't an altermagnet lies within 0.5 meV per Ti of it, which is too close to rank. That compares the best order of each sort on the structure and k-points of the search's rougher runs, and so leaves out what each gains by relaxing. The two oppose about the same shares of the near pairs of spins, so a list of orders by those shares may show them as one. An order that alternates from cell to cell is no altermagnet. For each of the 5 distinct ways to double the cell, the one that is most like this order was also run, with no atom moved from this order's own relaxed structure. The lowest of those, which alternates across the (100) planes, lies within 0.5 meV per Ti of it, which is too close to rank. The energy that is given for the best other order counts the lowest of the doubled cells too.", "The splittings leave out spin–orbit coupling, and are between each band and the same band of the other spin at its k-point. A mean splitting is over a mesh of 1,009 k-points that is skewed to keep off the planes where symmetry allows no splitting. The largest splitting found in the top 1 eV of the filled states is 0.022 eV, between −0.05 and −0.03 eV from the valence top, at the zone-boundary point k = (0.5, 0.5, 0). Bands are paired in order of energy, which understates a splitting where they cross. Here k is in the reciprocal axes of the conventional cell.", "The remaining notes are on the crystal's structure and ground state.", "The magnetic order is undecided, since the lowest states are too close to rank with confidence.", "The gap depends on the order: in r²SCAN+U and on the same k-points, another state, with a net moment of 1.0 μB per formula unit, has a gap that is 0.20 eV narrower."]}, "run_times": {"this_property": ["r²SCAN+U single point with band energies (14 atoms, 245 k-points, bands at 504 k-points, spin-polarised): 29 s on 16 vCPUs (AMD EPYC).", "r²SCAN+U single point, 6 runs (spin-polarised): from 10 s (14 atoms, 128 k-points) to 23 s (28 atoms, 64 k-points) on 16 vCPUs (AMD EPYC), summing to 80 s.", "Together these used 29 vCPU-minutes."]}}